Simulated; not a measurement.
{"formula": "LaPaSi2O8", "space_group": "I-4m2", "property": "relaxed structure and formation energy", "method": {"name": "r²SCAN", "program": "dft", "known_error": "On compounds of Pa to Cm in our tests, with or without rVV10, it missed over 50 measured formation enthalpies by 0.07 to 0.08 eV per atom and 147 volumes by 2.2% on average. Its competing phases and elements may have used any of our builds. Put on one zero, their energies agreed within 0.13 meV per atom in nine of ten, but about one magnetic run in fifty ended in another state."}, "notes": ["A learned potential took the relaxation's first steps, and DFT finished it. No distortion of lower symmetry was looked for, except any that an order of spins or orbitals brings, so the crystal may be unstable against one.", "The values with spin–orbit coupling rest on a further run, with no atom moved. All the others leave it out. With Pa to Cm we haven't tested the coupling's effect on the formation energy against measurement, and it can differ much between functionals and between programs.", "The hull is built from a list of measured and predicted phases of these elements, in the same method. Most of those were relaxed by a learned potential and then loosely by DFT, which in a few left the potential's cell as it was.", "In our tests the cohesive energies of Th to Cm missed by up to 1 eV per atom.", "A label such as Si1 counts that element's sites, in the structure's order.", "Our list of phases has no other structure of this formula, so none was compared.", "Few compounds of Pa have been made, so a missing competing phase is likelier than usual.", "Protactinium has no stable isotope, so this crystal is radioactive.", "Where empty 5f levels set the gap, that in r²SCAN can be far narrower than a hybrid functional's, and we haven't tested it against measurement.", "With spin–orbit coupling a gap in r²SCAN is usually too narrow, so it needn't be nearer the real one than the gap without."], "structure": {"cell": {"a": 7.1, "c": 6.238}, "sites": [["La", "2a", 0, 0, 0], ["Pa", "2c", 0, 0.5, 0.25], ["Si", "2b", 0, 0, 0.5], ["Si", "2d", 0, 0.5, 0.75], ["O", "8i", 0.1857, 0, 0.6579], ["O", "8i", 0.3305, 0, 0.074]], "relaxed_in": "r²SCAN", "before_relaxation": {"source": "a calculated one from the Alexandria database", "space_group": "I-4m2", "cell": {"a": 7.144, "c": 6.276}, "sites": [["La", "2a", 0, 0, 0], ["Pa", "2c", 0, 0.5, 0.25], ["Si", "2b", 0, 0, 0.5], ["Si", "2d", 0, 0.5, 0.75], ["O", "8i", 0.1859, 0, 0.6591], ["O", "8i", 0.33, 0, 0.073]]}}, "values": {"formation_energy_eV_per_atom": -3.456, "energy_above_hull_meV_per_atom": 48, "cohesive_energy_eV_per_atom": 6.99, "band_gap_eV": 3.18, "gap_is_direct": false, "least_direct_gap_eV": 3.2, "density_g_per_cm3": 5.85, "volume_Å3_per_atom": 13.1, "magnetic_order": "none", "formation_energy_with_spin_orbit_eV_per_atom": -3.464, "band_gap_with_spin_orbit_eV": 2.97, "least_direct_gap_with_spin_orbit_eV": 2.99, "dimensions_of_bonding": 3, "is_polar": false, "nearest_neighbours_Å": {"Si–O": 1.63, "Pa–O": 2.3, "La–O": 2.39}, "neighbours": {"La": "8 O (4 at 2.39 and 4 at 2.51 Å)", "Pa": "8 O (4 at 2.30 and 4 at 2.35 Å) [distorted PaO₈ triangular dodecahedron]", "Si1": "4 O at 1.65 Å [SiO₄ tetrahedron]", "Si2": "4 O at 1.63 Å [SiO₄ tetrahedron, angles 95 to 117°]", "O1": "1 Si at 1.65 Å, 1 Pa at 2.30 Å and 1 La at 2.51 Å", "O2": "1 Si at 1.63 Å, 1 Pa at 2.35 Å and 1 La at 2.39 Å"}, "shortest_distances_of_other_pairs_Å": {"La–Si": 3.12, "Pa–Si": 3.12, "La–Pa": 3.88, "Si–Si": 3.88}, "lowest_mixture_of_other_formulas": [{"formula": "SiO2", "space_group": "P3_221", "share_of_atoms": 0.5, "formation_energy_eV_per_atom": -3.021, "structure_is_from": "the Materials Project"}, {"formula": "LaPaO4", "space_group": "R-3m", "share_of_atoms": 0.5, "formation_energy_eV_per_atom": -3.987, "structure_is_by_analogy": true}], "energy_above_that_mixture_meV_per_atom": 48}, "notes_on_the_results": {"notes": ["Through its 8 O, La shares edges with 4 Pa and 2 Si, and corners with 4 Si. Through its 8 O, Pa shares edges with 4 La and 2 Si, and corners with 4 Si. Through its 4 O, Si1 shares edges with 2 La, and corners with 4 Pa. Through its 4 O, Si2 shares edges with 2 Pa, and corners with 4 La.", "The formation energy is relative to double hcp La, tetragonal Pa, diamond Si and O₂ molecules.", "No moments survive from a start with parallel spins.", "The band gap is indirect, from the zone-boundary point k = (0.5, 0, 0.5) to the zone-boundary point k = (0.5, 0.5, 0.5). The least direct gap lies at the zone-boundary point k = (0.5, 0, 0.5). Here k is in the reciprocal axes of the conventional cell."]}, "run_times": {"relaxation_and_ground_state": ["The learned potential PET-MAD, first guess at the structure, which DFT may not use (12 atoms): 11 s on 4 vCPUs (Intel Xeon).", "r²SCAN single point, 3 runs (12 atoms): from 6 s (45 k-points) to 16 s (4×4×4 k-mesh, spin-polarised) on 4 vCPUs (Intel Xeon), summing to 33 s.", "r²SCAN relaxation (12 atoms, 4×4×4 k-mesh, 6 steps): 10 s on 4 vCPUs (Intel Xeon).", "r²SCAN single point with band energies, 3 runs (12 atoms, 4×4×4 k-mesh): from 10 s (bands at 41 k-points) to 14 s (bands at 17 k-points) on 4 vCPUs (Intel Xeon), summing to 35 s.", "r²SCAN+SOC single point with band energies (12 atoms, 45 k-points, bands at 10 k-points): 17 s on 4 vCPUs (Intel Xeon).", "r²SCAN+SOC single point with band energies (12 atoms, 45 k-points, with a search for the band edges over many further k-points): 11 s on 16 vCPUs (Intel Xeon).", "Together these used 10 vCPU-minutes."]}}